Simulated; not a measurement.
{"formula": "Na5UO6", "space_group": "C2/m", "property": "effective masses", "method": {"name": "r²SCAN without spin–orbit coupling or phonons, as the bare bands' conductivity masses, averaged over each edge's carriers at 300 K", "program": "The DFT code and BoltzTraP2 26.3.1", "known_error": "Our tests don't cover masses that fail their checks, or that are from a gap under 0.1 eV."}, "notes": ["Carrier masses, by BoltzTraP2 on the DFT code's bands in r²SCAN without spin–orbit coupling, whose gap is 0.08 eV. They are averaged over the carriers in all of a band edge's valleys at 300 K, with one relaxation time. Below, k is in the reciprocal axes of the conventional cell. The figures in these notes are only a guide, and aren't given as values.", "In reality an actinide's 5f bands are much changed by spin–orbit coupling and by correlation, which are left out, so the figures for any edge that is made of them are only a rough guide.", "The remaining notes are on the crystal's structure and ground state.", "The ground state's two gaps alone don't show whether spin–orbit coupling has inverted the bands.", "By the formula's charges, its anions' p bands have holes, which r²SCAN tends to spread too far. A real crystal would probably trap those, on single anions or between two, and so have a wider gap.", "r²SCAN can choose the wrong magnetic order, or give one to a crystal that really has none."], "caution": "Some of these results are doubtful; see the notes after them.", "values": {"electron_mass_mₑ": null, "hole_mass_mₑ": null}, "structure": {"cell": {"a": 5.759, "b": 9.925, "c": 5.806, "beta": 109.85}, "sites": [["Na", "2a", 0, 0, 0], ["Na", "4g", 0, 0.3235, 0], ["Na", "4h", 0, 0.1667, 0.5], ["U", "2d", 0, 0.5, 0.5], ["O", "4i", 0.2899, 0, 0.7202], ["O", "8j", 0.2205, 0.3548, 0.7285]], "relaxed_in": "r²SCAN", "starting_structure": "a calculated one, made by putting other elements into a structure from the Materials Project or the Crystallography Open Database and relaxing it with the learned potential PET-OMat"}, "ground_state": {"method": "r²SCAN", "program": "dft", "energy_above_hull_meV_per_atom": 43, "magnetic_order": "ferromagnetic", "kind_of_order_is_decided_in_this_method": false}, "notes_on_the_results": {"notes": ["Electrons, whose edge lies at a point near k = (0.64, 0, −0.04): 3.69 mₑ at 11° from [101], 4.22 along b and 5.36 at 12° from [10−1], with a harmonic mean of 4.32. Their density-of-states mass, that of one band with both spins which would hold as many carriers as all their valleys do, is 3.22 mₑ. At the edge's own wavevector, the next band of its spin lies 2.57 eV higher. Among the states within 0.1 eV of the edge, that vertical distance falls to about 2.46 eV. The other spin's edge lies about 2.38 eV higher.", "Holes, whose edge lies at the zone-boundary point k = (0, 1, 0.5): 3.58 mₑ at 8° from [101], 4.42 along b and 10.4 at 8° from [10−1], with a harmonic mean of 4.99. Their density-of-states mass, that of one band with both spins which would hold as many carriers as all their valleys do, is 6.19 mₑ. At the edge's own wavevector, the next band of its spin lies 0.18 eV lower. Among the states within 0.1 eV of the edge, that vertical distance falls to about 0.01 eV. The other spin's edge lies about 0.19 eV lower.", "With a gap under 0.1 eV the masses are unsure, since a slight error in the levels could close it, or change a light mass greatly.", "The remaining notes are on the crystal's structure and ground state.", "The magnetic order is undecided, since the lowest states are too close to rank with confidence.", "Spin–orbit coupling takes the ground state's largest spin moment from 0.14 to 0.09 μB."]}, "run_times": {"this_property": ["r²SCAN single point with band energies, 6 runs (12 atoms, 576 k-points, spin-polarised): from 12 s (bands at 1 k-point) to 48 s (bands at 279 k-points) on 16 vCPUs, summing to 3.1 min.", "BoltzTraP2, band interpolation and Boltzmann transport (12 atoms, 8 bands, 533 irreducible k-points): 10 s on 4 vCPUs (AMD EPYC).", "Together these used 51 vCPU-minutes."]}}